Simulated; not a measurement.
{"subject": "A step of wet etching: the Ge–Ge bond of Ge(GeH₃)(SiH₃)(OH)–GeH₃, attacked in water by HO₂⁻, as an oxidant, with 3 further water molecules", "context": "The cluster is a free molecule that stands for one site of SiGe, with no lattice to hold it. The etchant is met in the SC-1 clean. Clusters and etchants are crossed systematically, so this needn't be a workable etch, and one step's rate isn't a film's etch rate.", "cluster_smiles": "[OH][Ge:1]([SiH3])([GeH3])[GeH3:2]", "etchant_smiles": "[O-:3][OH:4]", "numbered_atoms": "1 is the centre, 2 leaves it, and 3 or an atom like it attacks, and parts from 4. Protons on N, O, S and halogens are free to move, so the names are of the starting forms.", "total_charge": -1, "method": {"search": "A learned potential (OrbMol-v2), with a correction for the solvent that we fitted to DFT, searched at random for the complexes, intermediates and saddles, with protons passing directly or by way of the other molecules. It kept only paths on which the named etchant breaks the named bond, though a water may bind the centre too, and which leave the cluster's other bonds whole. So an attack by another of the molecules, on another bond or on a capping group may be faster. Most of that search ran on a quicker network that we taught to copy the potential, which then refined the lowest. All structures are closed shells, so no path by way of radicals, or of the solid's own electrons and holes, was searched.", "structures_and_vibrations": "B3LYP-D4 in PySCF, in a C-PCM continuum of water with SMD's radii (but at least 2 Å for metals), then converged the lowest candidates, followed each saddle downhill to both its ends by relaxations in short steps, and gave the vibrations, by differences of its forces. Its basis is def2-SVP on H to F, and def2-TZVP on heavier atoms without the main groups' f functions, with diffuse functions on N, chalcogens and halogens. Every structure, vibration and energy here is from DFT or beyond. ", "energies": "Final energies are single points by PySCF, in the def2-TZVPD basis with density fitting, in SMD's continuum of water at 25 °C, with SMD18's radii for Br and I and at least 2 Å for each metal. Elements past Kr have def2's scalar-relativistic core potentials, and there is no other relativity, no spin–orbit coupling and no counterpoise correction. The second continuum is C-PCM, with 1.2 times the van der Waals radii (1.32 Å for H, and at least 2.4 Å for metals) and no surface tensions. The values in a vacuum are on the same structures. There most ions with two or more negative charges don't bind their last electrons, which only the basis holds in. CCSD(T) is a composite estimate of its basis limit in a vacuum, with ωB97M-V's solvation energy added: Hartree–Fock in quadruple zeta, MP2's correlation extrapolated from triple and quadruple zeta (both by PySCF), and Psi4's DLPNO-CCSD(T) less its local MP2 in triple zeta, with its normal cut-offs, but for a tight one on pairs and looser ones on triples. The bases are jun-cc-pV(n+d)Z for H, B to F and Al to Cl, cc-pwCVnZ for the d block, and aug-cc-pwCVnZ less its highest diffuse shell for the heavier p block, with core potentials from Cu on. The d block's outer cores and the heavier p block's d shells are correlated, and other cores are frozen. On 14 small reactions of ours, the local approximation was 0.014 eV (0.6% of their mean size) from canonical CCSD(T) on average, and at most 0.04 eV (3%), and bound every complex a little too weakly.", "charges_and_bond_orders": "Charges, Wiberg's bond orders (both in intrinsic atomic orbitals) and frontier levels are ωB97M-V's in SMD. Atoms are numbered by their lines in that point's own structure, and angles are in degrees.", "free_energies": "A free energy adds to each method's energy the zero-point and thermal terms of a rigid rotor and harmonic oscillator, with Grimme's free-rotor entropy for soft modes, at 1 mol/L. Each state is the lowest arrangement that was found for it, with no symmetry number or entropy of conformers, so values are for one bond. Changes of conformer and of hydrogen bonds, the moves of protons away from an intermediate's centre or within the reactants' and products' complexes, and a metal's uptake of water are all taken to be fast.", "barriers_and_rates": "The barrier is the largest rise in free energy along the path, from the separate reactants, their complex, or any intermediate that is reached before that rise's top. B3LYP-D4, with estimated thermal terms, judges which minima off the path are so reached. But where such a minimum seemed deep enough to raise the barrier, and its way in lay within about 30 kJ/mol of that top, ωB97M-V at 25 °C settles it for all methods. Every method's barrier is along the path that is lowest by ωB97M-V, which needn't be its own lowest. Rates are Eyring's, with no tunnelling or recrossing. The continuum is that of pure water at 25 °C at every temperature, which is a rough stand-in for a hot or concentrated bath, and its own entropy is counted in the energy. Bringing molecules together costs a gas's entropy here, so a barrier from the separate reactants probably grows too fast with temperature, by roughly 15 kJ/mol in 100 K, and these rates give no reliable activation energy."}, "known_errors": "These calculations missed their check against measurements, in every method. On 31 measured rates of molecules in water, ωB97M-V's barriers are 13 kJ/mol (17%) off on average, which is over a hundredfold in rate. It orders 49 of 53 clearly different pairs of molecules' rates rightly, but its differences are about as far off as the measured ones are large. Against 19 etch rates of Si, Ge and their compounds, each taken as one site's barrier, it's 27 kJ/mol (30%) off, and orders only 16 of 21 clear pairs rightly, so it doesn't predict selectivities. Its 22 activation energies are 30 kJ/mol (51%) too low on average. No molecule tested an oxidation, fluoride's attack on Si, or any bond of Si or Ge but Si–O, and nothing tested HfO₂, ZrO₂, a low-k film or any III–V compound but AlN. For bonds of Ge, ωB97M-V rightly makes SiGe slower than Si in TMAH, but with a barrier 40 kJ/mol (46%) too high. That of Ge in H₂O₂ is 57 (83%) too high, which wrongly makes it slower than Si there, though it really etches far faster. In our oxidations by peroxides, ωB97M-V is on average 14 kJ/mol (about 12% of the barrier) above CCSD(T) at 100 highest saddles whose O–O is over 1.7 Å, by up to 49, but on average level with it at 292 shorter ones. So a barrier with a long O–O is probably too high, and its choice between two mechanisms with unlike O–O lengths is unreliable. The products' complex is the lowest oxidised form that was found, which may lie further steps beyond the last saddle. In our own tests, three new searches in place of the one, with an earlier and less thorough way of following them up, moved 102 barriers by 4 kJ/mol (6%) on average, 13 of them by over 10, and by at most 26. Converging and vibrating the structures again in a triple-zeta basis on every atom moved 21 smaller cases' barriers by 1.2 kJ/mol (1.4%) on average, and by at most 4. The forces leave out the grid's response. Adding it, on a finer grid, moved 34 structures' free energies by 0.3 kJ/mol on average (0.4% of a typical barrier), and by at most 3.", "separate_reactants": {"about": "The zero of every level is the cluster alone at 1 mol/L, and the etchant together with its waters at 1 mol/L, each in the continuum. The etchant's waters are arranged as in a further search, for forms with fewer hydrogen bonds, whose softer vibrations lower the free energy. ", "cluster": {"centre": "Ge2", "centre's_charge": 0.42, "centre's_neighbours": [{"atoms": "Ge2–Ge5", "group": "GeH₃, which leaves", "length_ang": 2.449, "bond_order": 0.95, "charge": 0.26}, {"atoms": "Ge2–O1", "group": "OH", "length_ang": 1.852, "bond_order": 0.73, "charge": -0.89, "hydrogen_bonds_accepted": 0, "angle_from_the_leaving_atom": 108}, {"atoms": "Ge2–Si3", "group": "SiH₃", "length_ang": 2.396, "bond_order": 0.97, "charge": 0.44, "angle_from_the_leaving_atom": 114}, {"atoms": "Ge2–Ge4", "group": "GeH₃", "length_ang": 2.449, "bond_order": 0.95, "charge": 0.26, "angle_from_the_leaving_atom": 112}], "highest_filled_eV": -8.984, "lowest_empty_eV": 0.911}, "etchant_with_its_waters": {"molecules": "HO₂⁻ + 3 H₂O", "highest_filled_eV": -8.871, "imaginary_modes_counted_as_real_per_cm": ["54i"]}}, "mechanism": "oxidation in one step", "lowest_path_found": [{"point": "the reactants' complex", "molecules": "Ge₃SiH₁₀O + HO₂⁻ + 3 H₂O", "free_energy_at_25_C_kJ_per_mol": {"ωB97M-V": 24.7, "PBE0-D3(BJ)": 21.1, "r²SCAN-D4": 19.9, "LC-ωPBE-D3(BJ)": 26.2}, "energy_without_thermal_terms_by_ωB97M-V_kJ_per_mol": -48.2, "centre": "Ge2", "centre's_charge": 0.4, "centre's_neighbours": [{"atoms": "Ge2–Ge5", "group": "GeH₃, which leaves", "length_ang": 2.45, "bond_order": 0.95, "charge": 0.25}, {"atoms": "Ge2–O1", "group": "OH", "length_ang": 1.838, "bond_order": 0.75, "charge": -0.87, "hydrogen_bonds_accepted": 1, "angle_from_the_leaving_atom": 107}, {"atoms": "Ge2–Si3", "group": "SiH₃", "length_ang": 2.397, "bond_order": 0.97, "charge": 0.44, "angle_from_the_leaving_atom": 112}, {"atoms": "Ge2–Ge4", "group": "GeH₃", "length_ang": 2.447, "bond_order": 0.96, "charge": 0.26, "angle_from_the_leaving_atom": 112}]}, {"point": "saddle 1", "what": "Between the two ends of its descents, Ge2–O6 forms, Ge5–O6 forms, Ge2–Ge5 breaks, O6–O7 breaks and H11 moves from O1 to O7.", "unstable_mode_per_cm": "488i", "that_mode_mostly_changes": ["O6–O7", "Ge5–O6"], "free_energy_at_25_C_kJ_per_mol": {"ωB97M-V": 95.7, "PBE0-D3(BJ)": 83.8, "r²SCAN-D4": 50.6, "LC-ωPBE-D3(BJ)": 123.4, "ωB97M-V in C-PCM": 82.9}, "energy_without_thermal_terms_by_ωB97M-V_kJ_per_mol": 23.8, "centre": "Ge2", "centre's_charge": 0.61, "centre's_neighbours": [{"atoms": "Ge2–Ge5", "group": "GeH₃(O), which leaves", "length_ang": 2.644, "bond_order": 0.61, "charge": 0.15}, {"atoms": "Ge2–O1", "group": "OH", "length_ang": 1.933, "bond_order": 0.55, "charge": -0.83, "hydrogen_bonds_accepted": 2, "angle_from_the_leaving_atom": 150}, {"atoms": "Ge2–Si3", "group": "SiH₃", "length_ang": 2.402, "bond_order": 0.94, "charge": 0.4, "angle_from_the_leaving_atom": 100}, {"atoms": "Ge2–Ge4", "group": "GeH₃", "length_ang": 2.465, "bond_order": 0.91, "charge": 0.21, "angle_from_the_leaving_atom": 96}, {"atoms": "Ge2–O6", "group": "O(Ge)(O)", "length_ang": 1.914, "bond_order": 0.57, "charge": -0.53, "hydrogen_bonds_accepted": 1, "angle_from_the_leaving_atom": 64}], "other_changing_bonds": [{"atoms": "Ge5–O6", "length_ang": 2.506, "bond_order": 0.21}, {"atoms": "O6–O7", "length_ang": 1.669, "bond_order": 0.77}]}, {"point": "the products' complex", "molecules": "Ge₃SiH₉O₂⁻ + 4 H₂O", "free_energy_at_25_C_kJ_per_mol": {"ωB97M-V": -331.9, "PBE0-D3(BJ)": -321.5, "r²SCAN-D4": -334.6, "LC-ωPBE-D3(BJ)": -329.2, "ωB97M-V in C-PCM": -332.7}, "energy_without_thermal_terms_by_ωB97M-V_kJ_per_mol": -407.8, "centre": "Ge2", "centre's_charge": 0.87, "centre's_neighbours": [{"atoms": "Ge2–Ge5", "group": "GeH₃(O), which leaves", "length_ang": 3.29, "bond_order": 0, "charge": 0.8}, {"atoms": "Ge2–O1", "group": "O", "length_ang": 1.754, "bond_order": 0.97, "charge": -1.0, "hydrogen_bonds_accepted": 2}, {"atoms": "Ge2–Si3", "group": "SiH₃", "length_ang": 2.411, "bond_order": 0.92, "charge": 0.38}, {"atoms": "Ge2–Ge4", "group": "GeH₃", "length_ang": 2.455, "bond_order": 0.91, "charge": 0.21}, {"atoms": "Ge2–O6", "group": "O(Ge)", "length_ang": 1.864, "bond_order": 0.63, "charge": -0.91, "hydrogen_bonds_accepted": 2}]}], "barrier": {"at_25_C_kJ_per_mol": {"ωB97M-V": 95.7, "PBE0-D3(BJ)": 83.8, "r²SCAN-D4": 50.6, "LC-ωPBE-D3(BJ)": 123.4, "ωB97M-V in C-PCM": 82.9}, "range_over_the_methods_kJ_per_mol": 72.8, "that_range_as_percent_of_ωB97M-V's_barrier": 76, "by_ωB97M-V_it_runs": "from the separate reactants to saddle 1", "its_parts_by_ωB97M-V_kJ_per_mol": {"energy_in_a_vacuum": -61.7, "the_continuum": 85.5, "zero_point_energy": 9.0, "thermal_enthalpy": -3.3, "minus_T_times_entropy": 66.2}, "the_same_rise_by_the_structures'_B3LYP-D4_kJ_per_mol": 86.5}, "rates": [{"celsius": 25, "barrier_by_ωB97M-V_kJ_per_mol": 95.7, "log10_of_the_rate_per_second_with_1_mol_per_L_of_etchant": {"ωB97M-V": -4.0, "PBE0-D3(BJ)": -1.9, "r²SCAN-D4": 3.9, "LC-ωPBE-D3(BJ)": -8.8, "ωB97M-V in C-PCM": -1.7}, "log10_of_the_dilute_rate_constant_from_the_separate_reactants_by_ωB97M-V_L_per_mol_s": -4.0}, {"celsius": 80, "barrier_by_ωB97M-V_kJ_per_mol": 107.4, "log10_of_the_rate_per_second_with_1_mol_per_L_of_etchant": {"ωB97M-V": -3.0, "PBE0-D3(BJ)": -1.3, "r²SCAN-D4": 3.7, "LC-ωPBE-D3(BJ)": -7.1, "ωB97M-V in C-PCM": -1.1}}], "another_path": {"mechanism": "oxidation in several steps", "points": ["the reactants' complex", {"point": "held point 1", "what": "No lower saddle was found for this part, in which Ge2–O7 forms. In its place this is the structure relaxed with Ge2–O7 held apart, from which DFT falls to the bonded side when it's let go.", "force_left_on_that_bond_eV_per_ang": 0.08, "free_energy_at_25_C_kJ_per_mol": {"ωB97M-V": 38.8, "PBE0-D3(BJ)": 42.2, "r²SCAN-D4": 41.1, "LC-ωPBE-D3(BJ)": 40.1, "ωB97M-V in C-PCM": 54.6}, "energy_without_thermal_terms_by_ωB97M-V_kJ_per_mol": -27.3, "centre": "Ge2", "centre's_charge": 0.39, "centre's_neighbours": [{"atoms": "Ge2–Ge5", "group": "GeH₃, which leaves", "length_ang": 2.447, "bond_order": 0.96, "charge": 0.26}, {"atoms": "Ge2–O1", "group": "OH", "length_ang": 1.873, "bond_order": 0.69, "charge": -0.85, "hydrogen_bonds_accepted": 1, "angle_from_the_leaving_atom": 104}, {"atoms": "Ge2–Si3", "group": "SiH₃", "length_ang": 2.399, "bond_order": 0.97, "charge": 0.43, "angle_from_the_leaving_atom": 116}, {"atoms": "Ge2–Ge4", "group": "GeH₃", "length_ang": 2.448, "bond_order": 0.96, "charge": 0.28, "angle_from_the_leaving_atom": 115}, {"atoms": "Ge2–O7", "group": "O(O)", "length_ang": 3.457, "bond_order": 0, "charge": -0.61, "hydrogen_bonds_accepted": 2, "angle_from_the_leaving_atom": 73}]}, {"point": "intermediate 1", "what": "an adduct", "molecules": "Ge₃SiH₁₁O₃⁻ + 3 H₂O", "free_energy_at_25_C_kJ_per_mol": {"ωB97M-V": 25.3, "PBE0-D3(BJ)": 32.7, "r²SCAN-D4": 26.5, "LC-ωPBE-D3(BJ)": 31.9, "ωB97M-V in C-PCM": 25.2}, "energy_without_thermal_terms_by_ωB97M-V_kJ_per_mol": -44.5, "centre": "Ge2", "centre's_charge": 0.41, "centre's_neighbours": [{"atoms": "Ge2–Ge5", "group": "GeH₃, which leaves", "length_ang": 2.445, "bond_order": 0.95, "charge": 0.25}, {"atoms": "Ge2–O1", "group": "OH", "length_ang": 1.976, "bond_order": 0.52, "charge": -0.9, "hydrogen_bonds_accepted": 1, "angle_from_the_leaving_atom": 96}, {"atoms": "Ge2–Si3", "group": "SiH₃", "length_ang": 2.394, "bond_order": 0.96, "charge": 0.44, "angle_from_the_leaving_atom": 121}, {"atoms": "Ge2–Ge4", "group": "GeH₃", "length_ang": 2.442, "bond_order": 0.96, "charge": 0.26, "angle_from_the_leaving_atom": 116}, {"atoms": "Ge2–O7", "group": "O(O)", "length_ang": 2.29, "bond_order": 0.26, "charge": -0.52, "hydrogen_bonds_accepted": 2, "angle_from_the_leaving_atom": 83}]}, {"point": "saddle 2", "what": "Between the two ends of its descents, Ge5–O6 forms, Ge2–Ge5 breaks, O6–O7 breaks and H11 moves from O1 to O7.", "unstable_mode_per_cm": "500i", "that_mode_mostly_changes": ["O6–O7", "Ge5–O6"], "free_energy_at_25_C_kJ_per_mol": {"ωB97M-V": 99.5, "PBE0-D3(BJ)": 86.1, "r²SCAN-D4": 49.8, "LC-ωPBE-D3(BJ)": 130.9, "ωB97M-V in C-PCM": 86.0}, "energy_without_thermal_terms_by_ωB97M-V_kJ_per_mol": 24.0, "centre": "Ge2", "centre's_charge": 0.65, "centre's_neighbours": [{"atoms": "Ge2–Ge5", "group": "GeH₃(O), which leaves", "length_ang": 2.675, "bond_order": 0.57, "charge": 0.12}, {"atoms": "Ge2–O1", "group": "OH", "length_ang": 1.923, "bond_order": 0.56, "charge": -0.89, "hydrogen_bonds_accepted": 1, "angle_from_the_leaving_atom": 154}, {"atoms": "Ge2–Si3", "group": "SiH₃", "length_ang": 2.405, "bond_order": 0.93, "charge": 0.39, "angle_from_the_leaving_atom": 94}, {"atoms": "Ge2–Ge4", "group": "GeH₃", "length_ang": 2.453, "bond_order": 0.92, "charge": 0.21, "angle_from_the_leaving_atom": 98}, {"atoms": "Ge2–O6", "group": "O(Ge)(O)", "length_ang": 1.901, "bond_order": 0.59, "charge": -0.54, "hydrogen_bonds_accepted": 1, "angle_from_the_leaving_atom": 64}], "other_changing_bonds": [{"atoms": "Ge5–O6", "length_ang": 2.52, "bond_order": 0.22}, {"atoms": "O6–O7", "length_ang": 1.681, "bond_order": 0.76}]}, "the products' complex"], "barrier_at_25_C_kJ_per_mol": {"ωB97M-V": 99.5, "PBE0-D3(BJ)": 86.1, "r²SCAN-D4": 49.8, "LC-ωPBE-D3(BJ)": 130.9, "ωB97M-V in C-PCM": 86.0}}, "net_reaction": {"about": "That bond's reaction with the neutral reagent, between separate molecules in the continuum with no explicit water, each at 1 mol/L but for water, which is pure. The path's own products may differ from these, as by taking up water. Against eight measured equilibria, ωB97M-V's net reactions are 28 kJ/mol (109%) too favourable for the four in which HF replaces a borate's OH, and 6 (47%) off on average for the rest.", "smiles": "OO + [OH][Ge]([SiH3])([GeH3])[GeH3] >> O + [OH][Ge]([SiH3])([GeH3])[O][GeH3]", "free_energy_at_25_C_kJ_per_mol": {"ωB97M-V": -362.1, "PBE0-D3(BJ)": -344.4, "r²SCAN-D4": -355.4, "LC-ωPBE-D3(BJ)": -359.7, "CCSD(T)": -367.6, "ωB97M-V in C-PCM": -357.2}, "energy_without_thermal_terms_by_ωB97M-V_kJ_per_mol": -376.7}, "starts_in_the_search": 8155, "series": ["Ge(OH)–GeH₃, with SiH₃ or GeH₃ on the centre, in which what changes is the number of GeH₃ groups on the centre", "Ge(GeH₃)(SiH₃)(OH)–GeH₃ with each etchant"], "structures_ang": {"the separate cluster": ["O 1.794 0.904 -0.881", "Ge 0.295 0.098 -0.149", "Si 0.774 -2.224 -0.500", "Ge 0.192 0.731 2.215", "Ge -1.657 0.904 -1.389", "H 1.744 1.869 -0.801", "H 2.038 -2.598 0.186", "H -0.338 -3.040 0.052", "H 0.911 -2.511 -1.952", "H 1.467 0.281 2.959", "H 0.060 2.263 2.347", "H -1.031 0.071 2.883", "H -1.790 2.432 -1.224", "H -2.940 0.237 -0.854", "H -1.519 0.582 -2.892"], "the reactants' complex": ["O 0.432 -0.968 0.333", "Ge -0.946 -0.388 -0.736", "Si -2.249 -2.376 -1.043", "Ge 0.004 0.477 -2.819", "Ge -2.153 1.333 0.522", "O 2.338 0.789 0.695", "O 1.864 2.116 0.298", "O 3.700 -0.015 -1.413", "O -0.418 -1.167 2.893", "O 1.762 0.667 3.307", "H 1.155 -0.264 0.438", "H -1.460 -3.414 -1.757", "H -3.463 -2.063 -1.841", "H -2.668 -2.918 0.276", "H -1.097 0.568 -3.897", "H 0.611 1.878 -2.618", "H 1.110 -0.472 -3.328", "H -2.770 0.743 1.809", "H -3.283 1.949 -0.329", "H -1.183 2.465 0.931", "H 0.908 2.075 0.472", "H 3.169 0.294 -0.614", "H 3.034 -0.273 -2.067", "H -1.264 -0.693 2.911", "H -0.139 -1.137 1.938", "H 0.989 0.066 3.299", "H 2.017 0.728 2.342"], "saddle 1": ["O -0.675 -1.081 -0.845", "Ge 0.570 0.032 0.127", "Si 2.565 -1.301 0.010", "Ge -0.680 -0.121 2.246", "Ge 1.652 2.399 0.598", "O 0.480 1.285 -1.317", "O -0.148 0.755 -2.770", "O -3.183 -0.157 -0.424", "O -2.068 2.429 -0.759", "O -0.701 -3.719 -0.297", "H -0.608 -0.778 -1.775", "H 3.179 -1.160 -1.339", "H 2.278 -2.743 0.240", "H 3.555 -0.852 1.024", "H -1.507 -1.423 2.346", "H 0.304 -0.084 3.438", "H -1.649 1.071 2.407", "H 2.915 2.785 -0.219", "H 2.154 2.266 2.073", "H 0.733 3.648 0.603", "H 0.695 0.604 -3.230", "H -2.281 -0.564 -0.538", "H -3.421 -0.336 0.498", "H -1.150 2.146 -0.961", "H -2.538 1.580 -0.613", "H 0.198 -3.931 -0.007", "H -0.669 -2.750 -0.517"], "the products' complex": ["O -0.751 -1.395 -0.780", "Ge 0.625 -0.336 -0.532", "Si 1.154 0.856 -2.561", "Ge 2.449 -1.510 0.618", "Ge 1.038 2.256 1.452", "O 0.028 0.967 0.659", "O -1.386 -0.399 2.661", "O -2.818 -0.329 -1.905", "O -2.362 1.962 -0.369", "O -1.382 -2.832 1.271", "H -0.914 0.123 1.975", "H 1.525 -0.113 -3.626", "H 2.289 1.795 -2.365", "H -0.033 1.629 -3.013", "H 1.945 -2.093 1.956", "H 3.633 -0.567 0.916", "H 2.971 -2.675 -0.252", "H 1.820 1.595 2.600", "H 1.985 2.840 0.389", "H 0.022 3.289 1.959", "H -1.413 -1.303 2.274", "H -2.604 -0.210 -2.842", "H -1.989 -0.764 -1.494", "H -1.517 1.660 0.035", "H -2.604 1.213 -0.961", "H -0.605 -3.366 1.493", "H -1.108 -2.296 0.443"], "held point 1": ["O 2.270 -1.288 1.290", "Ge 0.915 -0.492 0.271", "Si -0.455 -2.416 -0.148", "Ge 2.014 0.411 -1.722", "Ge -0.046 1.196 1.759", "O -1.832 0.378 -2.727", "O -1.636 1.078 -1.456", "O 1.031 -2.056 3.632", "O -0.543 3.347 -2.089", "O -3.318 -0.053 0.186", "H 2.965 -0.646 1.505", "H -1.361 -2.681 0.998", "H 0.441 -3.591 -0.326", "H -1.258 -2.235 -1.380", "H 1.159 0.172 -2.983", "H 2.264 1.926 -1.578", "H 3.373 -0.295 -1.914", "H 1.054 1.661 2.738", "H -0.575 2.419 0.990", "H -1.202 0.589 2.585", "H -0.958 2.453 -1.838", "H 1.519 -1.786 2.817", "H 0.254 -1.478 3.645", "H -0.982 -0.077 -2.856", "H 0.411 3.208 -1.996", "H -2.645 0.382 -0.438", "H -2.858 -0.128 1.034"], "intermediate 1": ["O 2.057 -1.245 1.044", "Ge 0.612 -0.360 0.027", "Si -0.588 -2.408 -0.278", "Ge 2.003 0.531 -1.772", "Ge 0.004 1.214 1.796", "O -1.514 -0.134 -2.261", "O -1.129 0.630 -1.083", "O 1.140 -1.990 3.463", "O -0.708 3.120 -1.913", "O -3.357 0.510 0.368", "H 2.786 -0.625 1.198", "H -2.051 -2.227 -0.103", "H -0.129 -3.399 0.734", "H -0.339 -3.007 -1.616", "H 1.304 0.414 -3.148", "H 2.296 2.032 -1.542", "H 3.359 -0.204 -1.874", "H 1.297 1.727 2.473", "H -0.787 2.441 1.297", "H -0.837 0.519 2.892", "H -0.859 2.181 -1.595", "H 1.483 -1.705 2.570", "H 0.415 -1.375 3.647", "H -0.769 0.010 -2.871", "H 0.256 3.218 -1.915", "H -2.514 0.549 -0.170", "H -3.429 -0.419 0.632"], "saddle 2": ["O -0.188 -1.789 -0.606", "Ge 0.894 -0.520 0.352", "Si 2.834 -1.921 0.588", "Ge -0.559 -0.256 2.311", "Ge 2.269 1.757 0.624", "O 0.816 0.673 -1.127", "O 0.041 0.132 -2.517", "O -2.829 -1.545 -0.330", "O -1.165 2.659 -0.656", "O -2.726 0.692 -1.871", "H -0.180 -1.450 -1.528", "H 3.537 -1.997 -0.722", "H 2.472 -3.306 0.997", "H 3.785 -1.372 1.591", "H -1.228 -1.589 2.719", "H 0.252 0.264 3.518", "H -1.681 0.763 2.017", "H 3.561 1.847 -0.239", "H 2.791 1.682 2.098", "H 1.598 3.154 0.523", "H -0.877 0.425 -2.324", "H -1.834 -1.672 -0.347", "H -3.050 -1.368 0.596", "H -1.873 2.114 -1.056", "H -0.384 2.071 -0.737", "H -3.404 0.667 -2.562", "H -2.873 -0.114 -1.311"]}, "run_times": ["search by a learned potential (OrbMol-v2) plus a model of solvation (27 atoms): 883 s on 32 vCPUs (Intel Xeon).", "convergence of saddles, with the descents to their ends, by B3LYP-D4 in C-PCM water, in PySCF, 3 runs (27 atoms): 1,110 to 1,334 s each on 16 vCPUs (AMD EPYC, Intel Xeon).", "relaxation of the lowest candidates by B3LYP-D4 in C-PCM water, in PySCF, 3 runs (27 atoms): 577 to 897 s each on 16 vCPUs (AMD EPYC, Intel Xeon).", "vibrations by B3LYP-D4 in C-PCM water, in PySCF, 6 runs (27 atoms): 678 to 997 s each on 32 vCPUs (AMD EPYC, Intel Xeon).", "search by a learned potential (OrbMol-v2) plus a model of solvation, 3 runs (12 to 16 atoms): 117 to 329 s each on 16 vCPUs (AMD EPYC, Intel Xeon).", "relaxation of the lowest candidates by B3LYP-D4 in C-PCM water, in PySCF, 2 runs (15 to 16 atoms): 194 to 316 s each on 8 vCPUs (AMD EPYC).", "vibrations by B3LYP-D4 in C-PCM water, in PySCF, 2 runs (15 to 16 atoms): 209 to 334 s each on 16 vCPUs (AMD EPYC, Intel Xeon).", "relaxation of the lowest candidates by B3LYP-D4 in C-PCM water, in PySCF, 3 runs (3 to 12 atoms): 17 to 139 s each on 4 vCPUs (AMD EPYC).", "vibrations by B3LYP-D4 in C-PCM water, in PySCF, 3 runs (3 to 12 atoms): 7 to 170 s each on 4 vCPUs (AMD EPYC).", "search by a learned potential (OrbMol-v2) plus a model of solvation, 2 runs (3 to 4 atoms): 10 to 60 s each on 4 vCPUs (AMD EPYC).", "def2-TZVPD single points in PySCF, in four functionals in SMD water, and in ωB97M-V also in C-PCM and a vacuum, 6 runs (27 atoms): 492 to 785 s each on 8 vCPUs (AMD EPYC).", "def2-TZVPD single points in PySCF, in four functionals in SMD water, and in ωB97M-V also in C-PCM and a vacuum, 5 runs (3 to 16 atoms): 18 to 306 s each on 4 vCPUs (AMD EPYC, Intel Xeon)."]}